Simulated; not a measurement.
{"formula": "CaMgSe2", "space_group": "R-3m", "property": "point defect", "of": {"defect": "Ca on Mg's site"}, "method": {"name": "r²SCAN supercell at one k-point, searched from several starting structures in PBEsol, corrected for its size, and set against HSE06's band edges", "program": "VASP 6.6.1, with our DFT code for the band edges and the permittivity, and pydefect 0.10.1 for the correction"}, "notes": ["Charges from +2 to −2 were calculated, in a supercell of 48 atoms whose images lie 10.7 Å apart. There, at one mean-value k-point, away from Γ, VASP relaxed 14 defect structures with PBEsol, and then, with r²SCAN, the best at each charge that the defect held. A relaxation stops, often at its first step in the second functional, once it is predicted to gain under 4 meV more in the first or 8 meV in the second, and that gain is counted. One that runs out of steps may have up to 50 meV left. The size correction (after Kumagai and Oba) uses a static permittivity of 13.6 to 13.7 by axis.", "An electron that might trap itself beside it wasn't sought. Only the nearest neighbours are listed, so longer bonds may be left out. HSE06 often makes so wide a gap too narrow, by a few tenths of an eV or, in the widest, by over 2 eV, so levels may lie further from one edge or both than is given, and one just inside the true gap may be missed. The edges' error also passes into the formation energies of charged states, and of those with a shallow or localised carrier.", "The remaining notes are on the crystal's structure and ground state.", "The gap in r²SCAN is typically 20 to 30% too narrow, by our tests."], "structure": {"cell": {"a": 4.034, "c": 19.771}, "sites": [["Ca", "3a", 0, 0, 0], ["Mg", "3b", 0, 0, 0.5], ["Se", "6c", 0, 0, 0.2433]], "relaxed_in": "r²SCAN", "starting_structure": "a calculated one from the Alexandria database"}, "values": {"host_band_gap_eV": 3.37, "stable_charges": [0], "transition_levels": [], "formation_energy_with_fermi_level_at_valence_band_top_eV": {"0": 0.14}, "formation_energy_with_fermi_level_in_mid_gap_eV": 0.14, "growth_for_these_energies": {"favours_the_defect": "most", "chemical_potentials_from_elements_at_0_K_eV": {"Ca": -4.65, "Mg": -2.95}, "in_equilibrium_with": ["the phases into which the crystal would decompose, in its place", "solid CaSe from the Materials Project", "solid MgSe from the Materials Project"]}}, "ground_state": {"method": "r²SCAN", "program": "our DFT code", "energy_above_hull_meV_per_atom": 27, "magnetic_order": "none"}, "notes_on_the_results": {"notes": ["Aligned by the mean electrostatic potential, HSE06's valence-band top lies 0.31 eV below r²SCAN's, and its conduction-band bottom 0.15 eV above r²SCAN's, whose gap is 2.90 eV with the supercell's settings. Unless it is said below, a deep level stays put while those edges move, so its depth changes by that edge's shift.", "The defect is neutral at every Fermi level, with no level in the gap.", "At a charge of 0, it has 6 Se at 2.88 Å, where Mg had 6 Se at 2.78 Å.", "These energies put the crystal 27 meV per atom above its competing phases of other formulas, which is within the functional's error, so it is taken as level with them, which narrows the chemical potentials' range or fixes them."], "on_the_method": {"known_error": "This sort of defect wasn't checked systematically, but donors' levels deeper than 0.1 eV were 0.4 eV from measured ones on average, and anion vacancies' 0.6 eV; formation energies were 0.5 eV off for Schottky and Frenkel pairs, nearly all in halides, and a like calculation of neutral oxygen vacancies was 0.8 eV off."}}, "run_times": {"this_property": ["Our DFT code, r²SCAN single point (4 atoms, 108 k-points): 3 s on 4 vCPUs (Intel Xeon).", "Our DFT code, HSE06 single point (4 atoms, 108 k-points): 6 s on 16 vCPUs (Intel Xeon).", "Our DFT code, r²SCAN single point with band energies (4 atoms, 196 k-points, bands at 4 k-points): 4 s on 4 vCPUs (Intel Xeon).", "Our DFT code, r²SCAN DFPT Γ-point phonons, permittivity and Born charges with their ground state (4 atoms, 108 k-points, further k-points of its own for the field's response): 26 s on 4 vCPUs (AMD EPYC).", "pydefect, finite-size charge corrections, 12 runs: 1 to 3 s each on 4 vCPUs (AMD EPYC), summing to 25 s.", "Its runs, timed or not, include those on the perfect crystal, and any on an element, but not those behind its hull of competing phases."]}}